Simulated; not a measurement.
{"formula": "Pt4Ge2Bi3", "space_group": "C2/m", "property": "orbital make-up of the electronic states", "method": {"name": "r²SCAN, with Löwdin's projections of the states", "program": "our DFT code", "known_error": "In our tests on 61 crystals, our DFT code and VASP agreed within 0.05 eV on a centre and 1 point on a share nine times in ten, but another choice of orbitals often changes a share by 10 to 60% of itself, and typically moves a centre by 0.1 eV, or by 0.3 for an early metal's d and 0.7 for a metal's p."}, "notes": ["Our DFT code projects the states on free atoms' orbitals, made orthogonal by Löwdin's method, and our own script averages over energy, so counts and shares are approximate.", "A shell's centre is the mean energy of the middle 80% of its filled states, over all its element's atoms, and its marks are the means around their 10% and 90% points. Its count includes its share of the bonds, so a formally empty shell has one too.", "Energies are from the Fermi level, and states are counted down to −12 eV, or −17 for Ge 4s, Ge 4p, Bi 6s and Bi 6p. A shell may have gaps between its marks, so its centre is a mean and needn't be a level. Weight in a distant band can pull a mark far out, and the centre too.", "Densities of states are of both spins, and are converged to about 5%, except beside narrow peaks and in dips. Those at the Fermi level are averaged over about 0.1 eV, so beside a steep edge they take in its tail.", "The rest of the states lies in shells that aren't named, such as most elements' outer s, or in no orbital, as between the atoms. Most metals' empty p shells aren't projected on, so their neighbours' counts and shares take in part of that weight.", "These states are calculated without spin–orbit coupling, which would split Bi 6p and Pt 5d."], "structure": {"cell": {"a": 11.725, "b": 3.944, "c": 8.628, "beta": 106.07}, "sites": [["Pt", "4i", 0.0465, 0, 0.6692], ["Pt", "4i", 0.2942, 0, 0.8952], ["Ge", "4i", 0.3383, 0, 0.1968], ["Bi", "2a", 0, 0, 0], ["Bi", "4i", 0.3688, 0, 0.6124]], "relaxed_in": "r²SCAN", "starting_structure": "a calculated one from the Alexandria database"}, "values": {"filled_shells": {"Pt 5d": {"electrons_per_atom": 9.0, "centre_eV": -3.51, "lower_mark_eV": -5.5, "upper_mark_eV": -1.7}, "Ge 4s": {"electrons_per_atom": 1.6, "centre_eV": -8.96, "lower_mark_eV": -11.1, "upper_mark_eV": -1.7}, "Ge 4p": {"electrons_per_atom": 2.7, "centre_eV": -4.3, "lower_mark_eV": -7.4, "upper_mark_eV": -0.7}, "Bi 6s": {"electrons_per_atom": 1.9, "centre_eV": -10.8, "lower_mark_eV": -12.4, "upper_mark_eV": -4.5}, "Bi 6p": {"electrons_per_atom": 2.9, "centre_eV": -3.22, "lower_mark_eV": -6.5, "upper_mark_eV": -0.6}}, "states_at_the_fermi_level_per_eV_per_atom": 0.34, "mean_states_per_eV_per_atom_in_ranges_from_the_fermi_level": {"−1.5 to 0 eV": 0.51, "−0.3 to 0 eV": 0.38, "0 to 0.3 eV": 0.34, "0 to 1.5 eV": 0.35}, "shares_at_the_fermi_level_percent": {"Bi 6p": 36, "Pt 5d": 27, "Ge 4p": 20, "Ge 4s": 4, "Bi 6s": 3, "the rest": 10}, "states_at_the_fermi_level_per_eV_per_atom_of_its_element": {"Pt 5d": 0.2, "Ge 4s": 0.058, "Ge 4p": 0.31, "Bi 6s": 0.034, "Bi 6p": 0.37}}, "ground_state": {"method": "r²SCAN", "program": "our DFT code", "energy_above_hull_meV_per_atom": 111, "magnetic_order": "none"}, "notes_on_the_results": {"notes": ["Within 1.5 eV of the Fermi level the density of states, per eV and atom and averaged over about 0.1 eV, is highest (0.68) at the lower end of that range. Within 1.5 eV of the Fermi level it is lowest (0.31) at +0.40 eV."]}, "run_times": {"this_property": ["Our DFT code, r²SCAN single point with density of states (9 atoms, 500 k-points, 2,592-point k-mesh for the density of states): 42 s on 16 vCPUs (AMD EPYC)."]}}